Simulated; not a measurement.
{"formula": "C11H8AuCl2N", "space_group": "Cc", "property": "electric field gradients and quadrupole couplings", "method": {"name": "r²SCAN+rVV10", "program": "dft", "known_error": "These runs use's own PAW data, which differ from the ground state's."}, "notes": ["The gradients are for atoms at rest. Vzz is the tensor's principal value of largest size. A coupling is the size of eQVzz/h, for the isotope's tabulated quadrupole moment Q (Stone, IAEA, INDC(NDS)-0833, 2021). A site's number counts its element's sites in the structure's order.", "Spin–orbit coupling is left out, which can move the gradients at and beside Au. In our tests it moved some heavy elements' by next to nothing, and Bi's in Bi₂Se₃ by over half.", "Our tests had no ²H, and no ¹⁴N in a molecule. Where water or a CH₃, NH₃ or NH₄ group turns, a measured coupling is an average, and can be far smaller.", "The remaining notes are on the crystal's structure and ground state.", "In a crystal of molecules, the gap in r²SCAN+rVV10 was typically 35 to 45% narrower than by G₀W₀ in our tests."], "caution": "Some of these results are doubtful; see the notes after them.", "structure": {"cell": {"a": 14.044, "b": 10.048, "c": 7.336, "beta": 93.78}, "sites": [["N", "4a", 0.0028, 0.1747, 0.0056], ["H", "4a", 0.0571, 0.4915, 0.9242], ["H", "4a", 0.1219, 0.2595, 0.9064], ["H", "4a", 0.1659, 0.4264, 0.2532], ["H", "4a", 0.2373, 0.3532, 0.6981], ["H", "4a", 0.2541, 0.2207, 0.1923], ["H", "4a", 0.3031, 0.1739, 0.6266], ["H", "4a", 0.3932, 0.0222, 0.0353], ["H", "4a", 0.4164, 0.2334, 0.0791], ["Au", "4a", 0.0486, 0.0178, 0.4856], ["C", "4a", 0.0154, 0.4075, 0.9652], ["C", "4a", 0.0524, 0.2803, 0.9551], ["C", "4a", 0.2364, 0.4333, 0.2026], ["C", "4a", 0.2766, 0.4435, 0.673], ["C", "4a", 0.286, 0.317, 0.1683], ["C", "4a", 0.368, 0.4358, 0.6091], ["C", "4a", 0.3744, 0.1856, 0.581], ["C", "4a", 0.3774, 0.3236, 0.1048], ["C", "4a", 0.4142, 0.3117, 0.5682], ["C", "4a", 0.4183, 0.4466, 0.0769], ["C", "4a", 0.4252, 0.0756, 0.5289], ["Cl", "4a", 0.0864, 0.2387, 0.4648], ["Cl", "4a", 0.1989, 0.039, 0.8701]], "relaxed_in": "r²SCAN+rVV10", "starting_structure": "a measured one from the Crystallography Open Database"}, "values": {"sites": {"N": {"Vzz_1e21_V_per_m2": 1.52, "asymmetry": 0.33, "isotope": "14N", "quadrupole_coupling_size_MHz": 0.749, "highest_NQR_line_MHz": 0.624}, "H1": {"Vzz_1e21_V_per_m2": 2.79, "asymmetry": 0.07, "isotope": "2H", "quadrupole_coupling_size_MHz": 0.193, "highest_NQR_line_MHz": 0.148}, "H2": {"Vzz_1e21_V_per_m2": 2.62, "asymmetry": 0.08, "isotope": "2H", "quadrupole_coupling_size_MHz": 0.181, "highest_NQR_line_MHz": 0.139}, "H3": {"Vzz_1e21_V_per_m2": 2.82, "asymmetry": 0.06, "isotope": "2H", "quadrupole_coupling_size_MHz": 0.195, "highest_NQR_line_MHz": 0.149}, "H4": {"Vzz_1e21_V_per_m2": 2.73, "asymmetry": 0.09, "isotope": "2H", "quadrupole_coupling_size_MHz": 0.189, "highest_NQR_line_MHz": 0.146}, "H5": {"Vzz_1e21_V_per_m2": 2.64, "asymmetry": 0.06, "isotope": "2H", "quadrupole_coupling_size_MHz": 0.183, "highest_NQR_line_MHz": 0.14}, "H6": {"Vzz_1e21_V_per_m2": 2.68, "asymmetry": 0.08, "isotope": "2H", "quadrupole_coupling_size_MHz": 0.185, "highest_NQR_line_MHz": 0.142}, "H7": {"Vzz_1e21_V_per_m2": 2.75, "asymmetry": 0.04, "isotope": "2H", "quadrupole_coupling_size_MHz": 0.19, "highest_NQR_line_MHz": 0.144}, "H8": {"Vzz_1e21_V_per_m2": 2.79, "asymmetry": 0.06, "isotope": "2H", "quadrupole_coupling_size_MHz": 0.193, "highest_NQR_line_MHz": 0.148}, "Au": {"Vzz_1e21_V_per_m2": 21.1, "asymmetry": 0.44, "Vzz_axis": "at 90° to its shortest bond (to C)", "isotope": "197Au", "quadrupole_coupling_size_MHz": 279, "highest_NQR_line_MHz": 144}, "C1": {"Vzz_1e21_V_per_m2": 2.97, "asymmetry": 0.12}, "C2": {"Vzz_1e21_V_per_m2": -3.44, "asymmetry": 0.99}, "C3": {"Vzz_1e21_V_per_m2": 3.2, "asymmetry": 0.09}, "C4": {"Vzz_1e21_V_per_m2": 3.24, "asymmetry": 0.21}, "C5": {"Vzz_1e21_V_per_m2": 3.68, "asymmetry": 0.1}, "C6": {"Vzz_1e21_V_per_m2": 2.15, "asymmetry": 0.55}, "C7": {"Vzz_1e21_V_per_m2": 3.26, "asymmetry": 0.23}, "C8": {"Vzz_1e21_V_per_m2": 3.04, "asymmetry": 0.11}, "C9": {"Vzz_1e21_V_per_m2": -3.12, "asymmetry": 0.77}, "C10": {"Vzz_1e21_V_per_m2": -2.86, "asymmetry": 0.56}, "C11": {"Vzz_1e21_V_per_m2": 4.37, "asymmetry": 0.02}, "Cl1": {"Vzz_1e21_V_per_m2": 26.7, "asymmetry": 0.14, "isotope": "35Cl", "quadrupole_coupling_size_MHz": 52.8, "highest_NQR_line_MHz": 26.5}, "Cl2": {"Vzz_1e21_V_per_m2": 18.5, "asymmetry": 0.09, "isotope": "35Cl", "quadrupole_coupling_size_MHz": 36.5, "highest_NQR_line_MHz": 18.3}}}, "ground_state": {"method": "r²SCAN+rVV10", "program": "dft", "energy_above_hull_meV_per_atom": 229, "magnetic_order": "none"}, "notes_on_the_results": {"notes": ["By Löwdin's projections in the DFT code, Au's d orbitals hold 9.20 electrons, and dxy + dx²−y² − (dxz + dyz)/2 − dz² is −0.55, with z along the axis of Vzz. These counts move charge from anions to cations, so they compare only between sites with like neighbours, and to about 0.03 electron. A positive imbalance makes Vzz more positive, but uneven p orbitals, which aren't counted, often outweigh it.", "The gradient at Au is less sure than the known error says. Those of linear gold(I) were 11 to 38% too small, and those of square-planar gold(III) up to 1.9 mm/s off, most of all where the measured one is near zero.", "Where the asymmetry is near 1, Vzz's sign and axis say little.", "The remaining notes are on the crystal's structure and ground state.", "Its volume ends 6% smaller and its cell's c ends 6% shorter than in the measured structure from which it began. The calculation leaves out thermal and zero-point expansion."]}, "run_times": {"this_property": ["r²SCAN+rVV10 single point with electric field gradients (46 atoms, 80 k-points): 2.3 min on 4 vCPUs (Intel Xeon).", "r²SCAN+rVV10 single point (46 atoms, 80 k-points): 22 s on 16 vCPUs (AMD EPYC).", "Together these used 15 vCPU-minutes."]}}